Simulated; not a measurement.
{"formula": "PbZn(SO4)2", "space_group": "R-3", "property": "relaxed structure and formation energy", "method": {"name": "r²SCAN", "program": "dft", "known_error": "On oxides and halides in our tests, it missed measured formation enthalpies by 0.07 eV per atom and volumes by 1% on average. Its competing phases and elements may have used any of our builds. Put on one zero, their energies agreed within 0.13 meV per atom in nine of ten, but about one magnetic run in fifty ended in another state."}, "notes": ["A learned potential took the relaxation's first steps, and DFT finished it. No distortion of lower symmetry was looked for, except any that an order of spins or orbitals brings, so the crystal may be unstable against one.", "The values with spin–orbit coupling rest on a further run, with no atom moved. All the others leave it out. In our tests on four compounds of Pb, formation energies lay 0.12 eV per atom below measured enthalpies on average without the coupling, and 0.03 below with it.", "The hull is built from a list of measured and predicted phases of these elements, in the same method. Most of those were relaxed by a learned potential and then loosely by DFT, which in a few left the potential's cell as it was.", "Without spin–orbit coupling, which lowers free atoms of Tl, Pb, Bi and Po, the cohesive energy is too high.", "A label such as O1 counts that element's sites, in the structure's order.", "Our list of phases has no other structure of this formula, so none was compared.", "The gap in r²SCAN is typically 20 to 30% too narrow, by our tests.", "With spin–orbit coupling a gap in r²SCAN is usually too narrow, so it needn't be nearer the real one than the gap without."], "values": {"formation_energy_eV_per_atom": -1.563, "energy_above_hull_meV_per_atom": 15, "cohesive_energy_eV_per_atom": 4.31, "band_gap_eV": 4.89, "gap_is_direct": false, "least_direct_gap_eV": 5.12, "density_g_per_cm3": 5.38, "volume_Å3_per_atom": 11.95, "magnetic_order": "none", "formation_energy_with_spin_orbit_eV_per_atom": -1.53, "band_gap_with_spin_orbit_eV": 4.17, "least_direct_gap_with_spin_orbit_eV": 4.38, "dimensions_of_bonding": 3, "is_polar": false, "nearest_neighbours_Å": {"S–O": 1.48, "Zn–O": 2.09, "Pb–O": 2.8}, "neighbours": {"Pb": "12 O (6 at 2.80 and 6 at 2.91 Å) [distorted PbO₁₂ cuboctahedron]", "Zn": "6 O at 2.09 Å [ZnO₆ octahedron]", "S": "4 O (3 at 1.48 and 1 at 1.49 Å)", "O1": "1 S at 1.49 Å and 3 Pb at 2.80 Å", "O2": "1 S at 1.48 Å, 1 Zn at 2.09 Å (S–O–Zn 131°) and 1 Pb at 2.91 Å"}, "lowest_mixture_of_other_formulas": [{"formula": "PbSO4", "space_group": "Pnma", "share_of_atoms": 0.5, "formation_energy_eV_per_atom": -1.587}, {"formula": "ZnSO4", "space_group": "Cmcm", "share_of_atoms": 0.5, "formation_energy_eV_per_atom": -1.568, "structure_is_by_analogy": true}], "energy_above_that_mixture_meV_per_atom": 15}, "structure": {"cell": {"a": 4.81, "c": 21.465}, "sites": [["Pb", "3a", 0, 0, 0], ["Zn", "3b", 0, 0, 0.5], ["S", "6c", 0, 0, 0.2459], ["O", "6c", 0, 0, 0.3153], ["O", "18f", 0.0098, 0.2978, 0.225]], "relaxed_in": "r²SCAN", "before_relaxation": {"source": "a calculated one from the Alexandria database", "space_group": "R-3", "cell": {"a": 4.866, "c": 22.023}, "sites": [["Pb", "3a", 0, 0, 0], ["Zn", "3b", 0, 0, 0.5], ["S", "6c", 0, 0, 0.2455], ["O", "6c", 0, 0, 0.3137], ["O", "18f", 0.0113, 0.2973, 0.225]]}}, "notes_on_the_results": {"notes": ["Through its 12 O, Pb shares edges with 6 Pb and 6 S, and corners with 6 Zn. Through its 6 O, Zn shares corners with 6 Pb and 6 S. Through its 4 O, S shares edges with 3 Pb, and corners with 3 Zn.", "The formation energy is relative to fcc Pb, hcp Zn, orthorhombic S₈ and O₂ molecules.", "The ZnSO₄ in the mixture lies 2 meV per atom below a measured form, which is in space group Pnma (COD 9009831).", "No moments survive from a start with parallel spins.", "The band gap is indirect, from the zone-boundary point k = (0, 0.5, 1) to the zone-boundary point k = (0, 0, 1.5). The least direct gap lies at the zone-boundary point k = (0, 0, 1.5). Here k is in the reciprocal axes of the conventional cell."]}, "run_times": {"relaxation_and_ground_state": ["The learned potential PET-MAD, first guess at the structure, which DFT may not use (12 atoms): 7 s on 4 vCPUs (AMD EPYC).", "r²SCAN single point, 2 runs (12 atoms): 7 s (49 k-points) and 9 s (81 k-points, spin-polarised) on 4 vCPUs (Intel Xeon).", "r²SCAN relaxation (12 atoms, 81 k-points, 7 steps): 18 s on 4 vCPUs (Intel Xeon).", "r²SCAN relaxation (12 atoms, 256 k-points, 2 steps): 6 s on 16 vCPUs (Intel Xeon).", "r²SCAN single point with band energies, 2 runs (12 atoms, 81 k-points): 9 s (bands at 12 k-points) and 11 s (bands at 68 k-points) on 4 vCPUs (Intel Xeon).", "r²SCAN+SOC single point with band energies, 2 runs (12 atoms, 49 k-points): 10 s (bands at 9 k-points) and 13 s (with a search for the band edges over many further k-points) on 16 vCPUs (Intel Xeon).", "Together these used 12 vCPU-minutes."]}}